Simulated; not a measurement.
{"formula": "P2Se5", "space_group": "P2_1/c", "property": "relaxed structure and ground state", "method": {"name": "BLYP", "program": "dft", "in_general": "The crystal is relaxed with density functional theory in a plane-wave PAW code, using BLYP, a GGA functional, with spin. DFT starts from a learned potential's guess (PET-MAD or PET-OMat) where that lies near the starting structure, and from the starting structure too where the guess goes far. A few collinear magnetic orders are tried wherever a moment survives, and the relaxation keeps the starting symmetry unless such an order lowers it. All this is at 0 K, for perfectly ordered crystals, without zero-point energy, spin–orbit coupling, a Hubbard U or long-range dispersion forces."}, "caution": "Some of these results are doubtful; see the notes after them.", "values": {"volume_Å3_per_atom": 163.81, "density_g_per_cm3": 0.66, "formation_energy_eV_per_atom": -0.043, "band_gap_eV": 1.5, "least_direct_gap_eV": 1.5, "magnetic_order": "none"}, "structure": {"cell": {"a": 12.286, "b": 37.417, "c": 11.037, "beta": 115.31}, "sites": [["P", "4e", 0.2238, 0.08, 0.3422], ["P", "4e", 0.2202, 0.1547, 0.5201], ["Se", "4e", -0.0537, 0.6631, 0.1773], ["Se", "4e", -0.0564, 0.6092, 0.3057], ["Se", "4e", 0.2224, 0.0935, 0.5456], ["Se", "4e", 0.6131, 0.6643, 1.0174], ["Se", "4e", 0.6105, 0.6103, 0.1457]], "relaxed_in": "BLYP", "starting_structure": "a measured one from the Crystallography Open Database", "before_relaxation": {"space_group": "P2_1/c", "cell": {"a": 6.944, "b": 20.42, "c": 5.836, "beta": 114.15}, "sites": [["P", "4e", 0.2165, 0.0462, 0.2966], ["P", "4e", 0.2263, 0.1668, 0.6957], ["Se", "4e", 0.0584, 0.6918, 0.1571], ["Se", "4e", 0.0705, 0.6048, 0.4359], ["Se", "4e", 0.2267, 0.0569, 0.6822], ["Se", "4e", 0.495, 0.6908, 0.8925], ["Se", "4e", 0.4959, 0.6034, 0.1653]]}}, "measured": ["The calculation began from the structure of COD 2009739 (Blachnik et al., Acta Crystallographica C, 1994, doi:10.1107/S0108270193010534)."], "notes_on_the_results": {"notes": ["Relaxed P₂Se₅: space group P2_1/c, 28 atoms in the primitive cell, 163.81 Å³ per atom, 0.66 g/cm³", "Neighbours: P1 and P2 have 3 Se at 2.28 to 2.31 Å. Se1, Se2, Se4 and Se5 have 1 P at 2.28 Å and 1 Se at 2.47 Å (P–Se–Se 102°). Se3 has 2 P at 2.31 Å (96° apart).", "The strongest bonds, judged by their lengths, form separate P₂Se₅ groups.", "DFT ends in this structure from a learned potential's guess, which lay near the starting structure.", "Formation energy: −0.043 eV per atom, from black P (space group Cmce; measured enthalpies usually start from red P or else from white P, which lies higher) and trigonal Se (space group P3_121).", "Magnetism: no moments survive from a start with parallel spins.", "Band gap (BLYP): 1.50 eV, direct, at the zone-boundary point k = (0.5, 0, 0). The valence bands are as high at the zone-boundary point k = (0.5, 0, −0.5), to within 0.01 eV. The conduction bands are as low at Γ, to within 0.01 eV. Here k is in the reciprocal axes of the conventional cell."], "on_the_method": {"caveats": ["Its layers, chains or molecules are all but unbound in this functional, so its volume probably depends on where the relaxation stopped."]}}, "run_times": {"this_calculation": ["BLYP single point (28 atoms, 12 k-points, spin-polarised): 27 s on 4 vCPUs (AMD EPYC).", "BLYP relaxation, 3 runs (28 atoms): from 24 s (4 k-points, 2 steps) to 9.8 min (12 k-points, 27 steps) on 16 vCPUs (Intel Xeon), summing to 11 min.", "BLYP single point with band energies, 2 runs (28 atoms, 4 k-points, bands at 22 k-points): 42 to 62 s each on 16 vCPUs.", "Together these used 3.4 vCPU-hours."]}}